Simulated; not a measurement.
{"formula": "La4GeAsN", "space_group": "Cmcm", "property": "orbital make-up of the electronic states", "method": {"name": "r²SCAN+rVV10, with Löwdin's projections of the states", "program": "our DFT code", "known_error": "In our tests on 61 crystals, our DFT code and VASP agreed within 0.05 eV on a centre and 1 point on a share nine times in ten, but another choice of orbitals often changes a share by 10 to 60% of itself, and typically moves a centre by 0.1 eV, or by 0.3 for an early metal's d and 0.7 for a metal's p."}, "notes": ["Our DFT code projects the states on free atoms' orbitals, made orthogonal by Löwdin's method, and our own script averages over energy, so counts and shares are approximate.", "A shell's centre is the mean energy of the middle 80% of its filled states, over all its element's atoms, and its marks are the means around their 10% and 90% points. Its count includes its share of the bonds, so a formally empty shell has one too.", "What a shell has below the lowest energy that is counted, as in the 2s bands of N, O and F, is left out, so its count can be short.", "Energies are from the Fermi level, and states are counted down to −12 eV, or −17 for Ge 4s and As 4s. A shell may have gaps between its marks, so its centre is a mean and needn't be a level. Weight in a distant band can pull a mark far out, and the centre too.", "Densities of states are of both spins, and are converged to about 5%, except beside narrow peaks and in dips. Those at the Fermi level are averaged over about 0.1 eV, so beside a steep edge they take in its tail.", "The rest of the states lies in shells that aren't named, such as most elements' outer s, or in no orbital, as between the atoms. Most metals' empty p shells aren't projected on, so their neighbours' counts and shares take in part of that weight.", "The d shell of La is wide enough to take in part of the neighbours' states, so its weight in the filled states and at the Fermi level can be too high.", "The f shell of La is empty in the free atom, so its count is mixed in from other states, and its weight in the filled states and at the Fermi level depends much on the projection.", "The remaining notes are on the crystal's structure and ground state.", "r²SCAN+rVV10 can give a metal moments that are too large, or that the real one lacks, and can choose the wrong order."], "caution": "The crystal's structure or ground state is in some doubt; see the notes after the results.", "structure": {"cell": {"a": 6.803, "b": 16.315, "c": 6.816}, "sites": [["La", "4c", 0, 0.0751, 0.25], ["La", "4c", 0, 0.4249, 0.25], ["La", "8d", 0.25, 0.25, 0], ["Ge", "4c", 0, 0.8856, 0.25], ["As", "4c", 0, 0.6132, 0.25], ["N", "4c", 0, 0.2263, 0.25]], "relaxed_in": "r²SCAN+rVV10", "starting_structure": "a calculated one from the Alexandria database"}, "values": {"filled_shells": {"La 5d": {"electrons_per_atom": 1.8, "centre_eV": -2.31, "lower_mark_eV": -5.7, "upper_mark_eV": -0.3}, "La 4f": {"electrons_per_atom": 0.2, "centre_eV": -2.02, "lower_mark_eV": -4.0, "upper_mark_eV": -0.3}, "Ge 4s": {"electrons_per_atom": 1.4, "centre_eV": -7.91, "lower_mark_eV": -8.2, "upper_mark_eV": -7.3}, "Ge 4p": {"electrons_per_atom": 3.1, "centre_eV": -1.71, "lower_mark_eV": -2.6, "upper_mark_eV": -0.9}, "As 4s": {"electrons_per_atom": 1.5, "centre_eV": -10.71, "lower_mark_eV": -10.9, "upper_mark_eV": -10.6}, "As 4p": {"electrons_per_atom": 3.8, "centre_eV": -2.8, "lower_mark_eV": -3.5, "upper_mark_eV": -2.1}, "N 2p": {"electrons_per_atom": 3.8, "centre_eV": -3.34, "lower_mark_eV": -4.4, "upper_mark_eV": -2.0}}, "states_at_the_fermi_level_per_eV_per_atom": 0.53, "mean_states_per_eV_per_atom_in_ranges_from_the_fermi_level": {"−1.5 to 0 eV": 0.39, "−0.3 to 0 eV": 0.48, "0 to 0.3 eV": 0.72, "0 to 1.5 eV": 1.21}, "shares_at_the_fermi_level_percent": {"La 5d": 78, "La 4f": 9, "Ge 4p": 4, "As 4p": 2, "N 2p": 2, "the rest": 5}, "states_at_the_fermi_level_per_eV_per_atom_of_its_element": {"La 5d": 0.73, "La 4f": 0.084, "Ge 4s": 0.006, "Ge 4p": 0.15, "As 4s": 0.006, "As 4p": 0.086, "N 2p": 0.074}}, "ground_state": {"method": "r²SCAN+rVV10", "program": "our DFT code", "energy_above_hull_meV_per_atom": 107, "magnetic_order": "ferromagnetic"}, "notes_on_the_results": {"notes": ["Within 1.5 eV of the Fermi level the density of states, per eV and atom and averaged over about 0.1 eV, is highest (3.34) at the upper end of that range. Within 1.5 eV of the Fermi level it is lowest (0.20) at −0.75 eV.", "The remaining notes are on the crystal's structure and ground state.", "The crystal's relaxation moved far from the starting structure."]}, "run_times": {"this_property": ["Our DFT code, r²SCAN+rVV10 single point with density of states (14 atoms, 180 k-points, 1,210-point k-mesh for the density of states, spin-polarised): 6.9 min on 16 vCPUs (Intel Xeon)."]}}